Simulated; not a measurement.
{"formula": "PbTe", "space_group": "Fm-3m", "property": "point defect", "of": {"defect": "La on Pb's site"}, "method": {"name": "DD-RSH-CAM supercell at one k-point, with the atoms relaxed from where r²SCAN+rVV10 left them after a search in PBEsol, and corrected for its size, with r²SCAN+rVV10's changes of energy in a larger supercell of 128 atoms", "program": "VASP 6.6.1, with our DFT code for the band gap and the permittivities, and pydefect 0.10.1 for the correction", "known_error": "Seventeen donors' levels were 0.19 eV from measured ones on average, but the six deeper than 0.1 eV were 0.4 off and the worst 1.7; those tests had no larger supercell and no relaxation in the hybrid."}, "notes": ["Charges from +1 to −1 were calculated, in a supercell of 54 atoms whose images lie 13.8 Å apart. There, at one mean-value k-point, away from Γ, VASP relaxed seven defect structures with PBEsol, and then, with r²SCAN+rVV10, the best at each charge that the defect held. A relaxation stops, often at its first step in the second functional, once it is predicted to gain under 4 meV more in the first or 8 meV in the second, and that gain is counted. One that runs out of steps may have up to 50 meV left. The size correction (after Kumagai and Oba) uses a static permittivity of over 200.", "Only the nearest neighbours are listed, so longer bonds may be left out.", "A shallow level's depth isn't the hybrid's own, since the model takes its mass and permittivity from the study in r²SCAN.", "The remaining notes are on the crystal's structure and ground state.", "The ground state's two gaps alone don't show whether spin–orbit coupling has inverted the bands.", "Without spin–orbit coupling, the gap in r²SCAN+rVV10 of a compound of Pb, Bi or Po can be far wider than the real one, as it is in PbTe and Bi₂Te₃.", "With spin–orbit coupling a gap in r²SCAN+rVV10 is usually too narrow, unless the bands are inverted, so it needn't be nearer the real one than the gap without."], "caution": "Some of these results are doubtful; see the notes after them.", "values": {"host_band_gap_eV": 0.93, "stable_charges": [1, 0], "further_charges_may_be_stable": true, "transition_levels": [{"charges": "+1/0", "above_valence_band_eV": 0.93, "below_conduction_band_eV": 0.0, "kind": "shallow donor"}]}, "structure": {"cell": {"a": 6.492}, "sites": [["Pb", "4a", 0, 0, 0], ["Te", "4b", 0.5, 0.5, 0.5]], "relaxed_in": "r²SCAN+rVV10", "starting_structure": "a measured one from the Crystallography Open Database"}, "ground_state": {"method": "r²SCAN+rVV10", "program": "our DFT code", "energy_above_hull_meV_per_atom": 0, "magnetic_order": "none"}, "notes_on_the_results": {"notes": ["VASP then relaxed the perfect cell and two of the defect's structures in DD-RSH-CAM, on the same lattice but without dispersion forces. The perfect cell's atoms hardly moved. The valence-band top is the perfect cell's highest level, moved by r²SCAN's step from its k-point to the true top, and the gap of 0.9 eV is DD-RSH-CAM's by our DFT code. These values leave out spin–orbit coupling, which narrows the ground state's gap by 0.93 eV. DD-RSH-CAM's share of exact exchange falls from 100% at short range to 4% at long range, which is the inverse of the crystal's electronic permittivity, and is half way between at 0.4 Å.", "With r²SCAN+rVV10, VASP also relaxed the states that are stable or nearly so in a larger supercell, of 128 atoms whose images lie 18.4 Å apart, and corrected them likewise. That changed their energies by +0.11 eV at +1. DD-RSH-CAM wasn't run in that cell, and its energies at those charges are given the same changes.", "As the Fermi level rises through the gap, the defect's charge goes from +1 to 0. (+1/0) is shallow: no deeper state of its electron was found, and a hydrogen-like model with a calculated band mass of 0.19 free-electron masses binds it by under 0.01 eV. No negative state was found to be stable in the gap.", "Counting from the valence-band top, the study from r²SCAN+rVV10's energies, in HSE06's gap of 1.1 eV, has (+1/0) shallow, under 0.01 eV from the conduction-band bottom by a hydrogen-like model.", "At a charge of +1, it has 6 Te at 3.22 Å, where Pb had 6 Te at 3.25 Å.", "In DD-RSH-CAM some of the charge is in a band at a charge of 0, so that state is left out.", "The defect's own relaxation in DD-RSH-CAM gained 0.00 eV at +1.", "Where La has a partly filled d or f shell, its levels are less sure, since its starting structures and spins are r²SCAN's, and a hybrid too can misplace such a shell. At a charge of −1 the extra electrons spread widely from each of the search's usual starting structures that settled in PBEsol, whose conduction band lies too low. So three distorted starting structures were relaxed again at a k-point where that band lies 0.48 eV higher. None gave a settled structure with those electrons localised in the gap. A DX centre isn't ruled out.", "These further numbers aren't settled. A state at a charge of 0 isn't counted, since some of the charge is in a band. If it is counted, then by DD-RSH-CAM's own states, at +1 and 0, (+1/0) lies 0.15 eV inside the conduction band. The energy of so spread an electron depends on the cell. At its one k-point, the perfect crystal's lowest empty level lies 0.33 eV above the conduction-band bottom, and the electron gains up to 0.07 eV by exchange with itself."]}, "run_times": {"this_property": ["Our DFT code, r²SCAN DFPT permittivity and Born charges with their ground state (2 atoms, 7×7×7 k-mesh, 11×11×11 k-mesh for the density and further k-points of its own for the field's response): 60 s on 4 vCPUs (Intel Xeon).", "Our DFT code, RPA@r²SCAN dielectric matrix at one q-point with its ground state (2 atoms, 2×2×2 k-mesh, 614 empty bands, 150 eV screening cutoff): 5 s on 4 vCPUs (AMD EPYC).", "Our DFT code, DD-RSH-CAM single point (2 atoms, 6×6×6 k-mesh): 9 s on 16 vCPUs (AMD EPYC).", "Our DFT code, DD-RSH-CAM's screened stand-in single point with band energies (2 atoms, 6×6×6 k-mesh, bands at 1 k-point): 13 s on 16 vCPUs (AMD EPYC).", "Our DFT code, r²SCAN single point, 2 runs (2 atoms): 3 s (8×8×8 k-mesh) and 6 s (5×5×5 k-mesh) on 4 vCPUs (Intel Xeon).", "Our DFT code, r²SCAN single point with band energies, 3 runs (2 atoms): from 3 s (5×5×5 k-mesh, bands at 47 k-points) to 5 s (5×5×5 k-mesh, bands at 13 k-points) on 4 vCPUs, summing to 12 s.", "Our DFT code, HSE06 single point with band energies (2 atoms, 6×6×6 k-mesh, bands at 1 k-point): 8 s on 16 vCPUs (AMD EPYC).", "Our DFT code, r²SCAN DFPT Γ-point phonons, permittivity and Born charges with their ground state (2 atoms, 7×7×7 k-mesh, 11×11×11 k-mesh for the density and further k-points of its own for the field's response): 38 s on 4 vCPUs (AMD EPYC).", "Our DFT code, r²SCAN DFPT Γ-point phonons with their ground state (2 atoms, 11×11×11 k-mesh): 12 s on 4 vCPUs (AMD EPYC).", "pydefect, finite-size charge corrections, 8 runs: 2 s each on 4 vCPUs, summing to 16 s.", "Its runs, timed or not, include those on the perfect crystal, and the semilocal search for the defect's structures."]}}